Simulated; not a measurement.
{"formula": "Sc7Rh2S2", "space_group": "Imm2", "property": "relaxed structure and formation energy", "method": {"name": "r²SCAN", "program": "dft", "known_error": "On alloys and other crystals with few anions or none in our tests, it missed measured formation enthalpies by 0.05 eV per atom and volumes by 1.5% on average. Its competing phases and elements may have used any of our builds. Put on one zero, their energies agreed within 0.13 meV per atom in nine of ten, but about one magnetic run in fifty ended in another state."}, "notes": ["A learned potential took the relaxation's first steps, and DFT finished it. No distortion of lower symmetry was looked for, except any that an order of spins or orbitals brings, so the crystal may be unstable against one.", "The hull is built from a list of measured and predicted phases of these elements, in the same method. Most of those were relaxed by a learned potential and then loosely by DFT, which in a few left the potential's cell as it was.", "In our tests the cohesive energies of 22 transition metals missed by 0.4 eV per atom on average, and a compound carries its elements' errors in proportion.", "The states at the Fermi level are averaged over about 0.1 eV.", "A label such as Sc1 counts that element's sites, in the structure's order.", "The formation energy is relative to hcp Sc (ferromagnetic in r²SCAN, unlike the real metal; the moments lower that metal by about 40 meV per Sc atom), fcc Rh and orthorhombic S₈.", "Our list of phases has no other structure of this formula, so none was compared."], "structure": {"cell": {"a": 3.605, "b": 13.87, "c": 8.474}, "sites": [["Sc", "2a", 0, 0, 0], ["Sc", "4d", 0, 0.1184, 0.4034], ["Sc", "4d", 0, 0.3201, 0.6223], ["Sc", "4d", 0, 0.3658, 0.2451], ["Rh", "4d", 0, 0.239, 0.9271], ["S", "2a", 0, 0, 0.6518], ["S", "2b", 0, 0.5, 0.7491]], "relaxed_in": "r²SCAN", "before_relaxation": {"source": "a guess, made by putting other elements into a structure that a learned potential had relaxed, and scaling its cell", "space_group": "Imm2", "cell": {"a": 3.621, "b": 13.858, "c": 8.537}, "sites": [["Sc", "2a", 0, 0, 0], ["Sc", "4d", 0, 0.1181, 0.4059], ["Sc", "4d", 0, 0.3195, 0.6231], ["Sc", "4d", 0, 0.3676, 0.2476], ["Rh", "4d", 0, 0.2376, 0.9201], ["S", "2a", 0, 0, 0.6532], ["S", "2b", 0, 0.5, 0.7454]]}}, "values": {"formation_energy_eV_per_atom": -1.159, "energy_above_hull_meV_per_atom": 20, "cohesive_energy_eV_per_atom": 5.25, "band_gap_eV": 0.0, "states_at_fermi_level_per_eV_per_atom": 0.63, "unenhanced_sommerfeld_coefficient_mJ_per_K2_per_mol_of_atoms": 1.49, "density_g_per_cm3": 4.58, "volume_Å3_per_atom": 19.26, "magnetic_order": "none", "dimensions_of_bonding": 3, "is_polar": true, "nearest_neighbours_Å": {"Sc–Rh": 2.58, "Sc–S": 2.67}, "neighbours": {"Sc1": "3 S (2 at 2.78 and 1 at 2.95 Å), 10 Sc (4 at 3.25, 4 at 3.37 and 2 at 3.60 Å) and 2 Rh at 3.37 Å", "Sc2": "3 S (1 at 2.67 and 2 at 2.77 Å), 2 Rh at 2.68 Å and 10 Sc at 3.11 to 3.79 Å", "Sc3": "3 Rh (2 at 2.58 and 1 at 2.82 Å), 1 S at 2.72 Å and 10 Sc at 3.11 to 3.60 Å", "Sc4": "2 S at 2.71 Å, 3 Rh (2 at 2.78 and 1 at 3.22 Å) and 11 Sc at 3.26 to 3.72 Å", "Rh": "9 Sc (7 at 2.58 to 2.82 and 2 at 3.22 to 3.37 Å)", "S1": "7 Sc (2 at 2.67, 4 at 2.71 and 1 at 2.95 Å)", "S2": "8 Sc (2 at 2.72, 4 at 2.77 and 2 at 2.78 Å)"}, "shortest_distances_of_other_pairs_Å": {"Rh–Rh": 3.6}, "lowest_mixture_of_other_formulas": [{"formula": "Sc11Rh4", "space_group": "Fm-3m", "share_of_atoms": 0.584, "formation_energy_eV_per_atom": -0.601, "structure_is_by_analogy": true}, {"formula": "ScS", "space_group": "P6_3/mmc", "share_of_atoms": 0.364, "formation_energy_eV_per_atom": -2.123, "structure_is_by_analogy": true}, {"formula": "ScRh", "space_group": "Pm-3m", "share_of_atoms": 0.052, "formation_energy_eV_per_atom": -1.075, "structure_is_from": "the Materials Project"}], "energy_above_that_mixture_meV_per_atom": 20}, "notes_on_the_results": {"notes": ["Through its 1 to 3 S, each Sc shares a face with 0 to 1 Sc, edges with 0 to 2 Sc, and corners with 7 to 16 Sc (Sc–S–Sc 69 to 146°). That count leaves out Rh.", "No lower state came from starting with parallel spins."]}, "run_times": {"relaxation_and_ground_state": ["The learned potential PET-MAD, first guess at the structure, which DFT may not use (11 atoms): 16 s on 4 vCPUs (AMD EPYC).", "r²SCAN single point, 5 runs (11 atoms): from 20 s (192 k-points, light settings) to 61 s (192 k-points, spin-polarised, light settings) on 4 vCPUs (AMD EPYC), summing to 3.5 min.", "r²SCAN relaxation (11 atoms, 216 k-points, 6 steps): 17 s on 16 vCPUs (AMD EPYC).", "r²SCAN single point with band energies (11 atoms, 225 k-points, bands at 205 k-points): 21 s on 16 vCPUs (AMD EPYC).", "Together these used 25 vCPU-minutes."]}}